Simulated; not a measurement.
{"formula": "La8NiAl2", "space_group": "C2/m", "property": "plasma frequency and Fermi velocity", "method": {"name": "r²SCAN", "program": "The DFT code and BoltzTraP2 26.3.1", "known_error": "In our tests on 28 metals, its plasma frequencies missed the measured ones by 13% in the median and were mostly too high, most of all in the magnets Fe and FeSn, at 1.7 and 2.6 times the measured."}, "notes": ["BoltzTraP2 interpolated the bands from 4016 irreducible k-points. The sums over the Fermi surface are at 300 K, without spin–orbit coupling. The plasma frequency is Drude's, unscreened. All electrons are taken to have one mean free path λ, which isn't calculated. Correlations that make electrons heavier are left out."], "structure": {"cell": {"a": 18.906, "b": 5.447, "c": 6.852, "beta": 110.64}, "sites": [["La", "4i", 0.0903, 0, 0.4023], ["La", "4i", 0.1514, 0, 0.9307], ["La", "4i", 0.2855, 0, 0.7476], ["La", "4i", 0.4937, 0, 0.2141], ["Ni", "2a", 0, 0, 0], ["Al", "4i", 0.3268, 0, 0.3109]], "relaxed_in": "r²SCAN", "starting_structure": "a calculated one from the Alexandria database"}, "values": {"plasma_frequency_eV": 2.39, "rms_fermi_velocity_1e5_m_per_s": 2.57, "resistivity_times_mean_free_path_1e-16_ohm_m2": 23.7, "lowest_plasma_frequency_eV": 2.02, "highest_plasma_frequency_eV": 2.6, "resistivity_times_mean_free_path_along_best_axis_1e-16_ohm_m2": 20.1, "resistivity_times_mean_free_path_along_worst_axis_1e-16_ohm_m2": 30.7}, "ground_state": {"method": "r²SCAN", "program": "dft", "energy_above_hull_meV_per_atom": 20, "magnetic_order": "none"}, "notes_on_the_results": {"notes": ["The plasma frequency is 2.60 eV at 22° from the normal to the ab plane, 2.52 at 5° from [10−1] and 2.02 along b, with a root mean square of 2.39. On their own k-mesh, these sums have 0.99 states per eV and atom at the Fermi level.", "The resistivity times λ is 20.1 × 10⁻¹⁶ Ω m² at 25° from [101], 22.6 at 25° from c and 30.7 along b, with a harmonic mean of 23.7."]}, "run_times": {"this_property": ["r²SCAN single point with band energies, 11 runs (11 atoms, 144 k-points): from 17 s (bands at 70 k-points) to 73 s (bands at 1,338 k-points) on 16 vCPUs (AMD EPYC), summing to 7.8 min.", "BoltzTraP2, band interpolation and Boltzmann transport, 4 runs (11 atoms, 8 bands): from 3 s (70 irreducible k-points) to 10 s (1,334 irreducible k-points) on 4 vCPUs (AMD EPYC), summing to 20 s.", "BoltzTraP2, band interpolation and Boltzmann transport (11 atoms, 8 bands, 4,016 irreducible k-points): 34 s on 32 vCPUs (AMD EPYC).", "Together these used 2.4 vCPU-hours."]}}